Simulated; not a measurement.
{"formula": "NiMn5S8", "space_group": "F-43m", "property": "Bader charges", "method": {"name": "r²SCAN, with Bader's analysis of the density", "program": "our DFT code", "known_error": "In our tests on over 100 crystals, our DFT code's and VASP's mean charges of an element differed by 0.01 e in the median, and by about 0.3 e at most, in perchlorates, where our DFT code's match a calculation with all the electrons."}, "notes": ["Sites are numbered by element in the order of the structure's list, and are given only where an element's atoms differ by 0.05 e or more.", "A Bader charge is not an oxidation state: in a salt it's usually smaller, and in an alloy it also counts how the atoms share the space.", "Our own script averages the atoms' charges, and gives any maximum of the density on a bond between two like atoms of a non-metal or metalloid to those atoms.", "Electrons between the atoms, as in an electride, count as an atom's unless the density has a maximum there.", "The remaining notes are on the crystal's structure and ground state.", "Without a U, r²SCAN can turn an insulating sulfide or selenide with moments into a metal, as r²SCAN did GaV₄S₈ in our tests, though most such metals had no gap in HSE06 either.", "r²SCAN can give a metal moments that are too large, or that the real one lacks, and can choose the wrong order.", "r²SCAN's large moments on Mn made several metals' volumes over 5% too large in our tests."], "caution": "The crystal's structure or ground state is in some doubt; see the notes after the results.", "structure": {"cell": {"a": 9.985}, "sites": [["Ni", "4a", 0, 0, 0], ["Mn", "4c", 0.25, 0.25, 0.25], ["Mn", "16e", 0.6253, 0.6253, 0.6253], ["S", "16e", 0.3841, 0.3841, 0.3841], ["S", "16e", 0.8702, 0.8702, 0.8702]], "relaxed_in": "r²SCAN", "starting_structure": "a calculated one from the Alexandria database"}, "values": {"mean_charges_e": {"Ni": 0.68, "Mn": 1.31, "S": -0.9}, "charges_of_unlike_sites_e": {"Mn1": 1.2, "Mn2": 1.34, "S1": -0.97, "S2": -0.83}, "mean_basin_volumes_Å3": {"Ni": 13.4, "Mn": 10.5, "S": 22.9}}, "ground_state": {"method": "r²SCAN", "program": "our DFT code", "energy_above_hull_meV_per_atom": 22, "magnetic_order": "ferrimagnetic"}, "notes_on_the_results": {"notes": ["The remaining notes are on the crystal's structure and ground state.", "The Mn ions lie on a symmetry axis and, by a rough count from the net moment, may have their d level partly filled, and no run started from a Jahn–Teller distortion that alternates from ion to ion. So r²SCAN could have missed a gap that needs such a distortion, or an order of the orbitals or charges."]}, "run_times": {"this_property": ["Our DFT code, r²SCAN single point with Bader charges (14 atoms, 7×7×7 k-mesh, spin-polarised): 79 s on 4 vCPUs (AMD EPYC)."]}}